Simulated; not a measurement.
{"formula": "Cd2ZnTe3", "space_group": "Cc", "property": "surface energy and band edges", "of": {"face": "(3 3 -1)", "terminations": ["Cd2ZnTe3, with Cd2ZnTe3 at 2.25 Å beneath it as cut", "Cd2ZnTe3, with Cd2ZnTe3 at 2.25 Å beneath it as cut"]}, "method": {"name": "r²SCAN+rVV10 on a slab, with HSE06 for the band edges that are marked so", "program": "dft", "known_error": "In our tests on ten faces, ionisation energies were on average 0.4 eV off in HSE06 and 0.8 in r²SCAN, and up to 1.1 and 1.7 too low (MgO), and seven faces' affinities 0.3 and 0.4 eV off on average, and up to 0.9 and 1.2; the surface energy is untested."}, "notes": ["The cut breaks 4.7 Cd–Te (2.81 to 2.83 Å) and 2.3 Zn–Te (2.64 Å) bonds per nm², for the two new faces together.", "The slab's two sides end in the same planes, but their atoms may lie differently, so its energy and stress are their means, and any pair of numbers has one for each.", "The slab is bare and stoichiometric. A learned potential (PET-OMat) chose its cut and starting positions, from which r²SCAN+rVV10 relaxed it, with its middle held. A reconstruction may have been missed.", "The remaining notes are on the crystal's structure and ground state.", "The gap in r²SCAN+rVV10 is typically 20 to 30% too narrow, by our tests.", "With spin–orbit coupling a gap in r²SCAN+rVV10 is usually too narrow, so it needn't be nearer the real one than the gap without."], "values": {"mean_surface_energy_J_per_m2": 0.39, "ionisation_energy_eV": [5.48, 5.46], "electron_affinity_eV": [4.14, 4.12], "ionisation_energy_hse06_eV": [5.71, 5.69], "electron_affinity_hse06_eV": [3.95, 3.93], "mean_tensile_surface_stress_averaged_over_directions_N_per_m": 0.2, "outer_atoms_move_out_from_slab_middle_A": [{"Te": 0.21, "Cd": -0.57, "Zn": -0.62}, {"Te": 0.21, "Cd": -0.58, "Zn": -0.6}]}, "structure": {"cell": {"a": 7.791, "b": 13.542, "c": 7.771, "beta": 109.16}, "sites": [["Cd", "4a", 0, 0.0845, 0], ["Cd", "4a", 0.0022, 0.2542, 0.4994], ["Zn", "4a", 0.0006, 0.4203, 0.9987], ["Te", "4a", 0.1166, 0.4253, 0.3602], ["Te", "4a", 0.1208, 0.2601, 0.8823], ["Te", "4a", 0.1423, 0.0843, 0.3832]], "relaxed_in": "r²SCAN+rVV10", "starting_structure": "a calculated one from the Alexandria database", "slab": {"atoms": 96, "thickness_A": 18.0, "surface_cell": {"a": 7.81, "b": 22.02, "gamma": 90.2}}}, "ground_state": {"method": "r²SCAN+rVV10", "program": "dft", "energy_above_hull_meV_per_atom": 4, "magnetic_order": "none"}, "notes_on_the_results": {"notes": ["The values leave out spin–orbit coupling, which takes the crystal's gap from 1.34 to 1.08 eV, and can move both band edges."]}, "run_times": {"this_property": ["The learned potential PET-OMat, first guess at the structure, which DFT may not use (12 atoms): 9 s on 4 vCPUs (Intel Xeon).", "The learned potential PET-OMat, screening and relaxations of candidate slabs, 3 runs (at most 128 atoms): from 41 s (1 face) to 3.4 min (14 faces) on 16 vCPUs, summing to 5.1 min.", "r²SCAN+rVV10 relaxation in a fixed cell (24 atoms, 9 k-points, cell with vacuum, 4 steps): 1.7 min on 4 vCPUs (AMD EPYC).", "r²SCAN+rVV10 relaxation in a fixed cell, 5 runs (cell with vacuum): from 63 s (36 atoms, 9 k-points, 5 steps) to 3.4 min (96 atoms, 4 k-points, 5 steps) on 16 vCPUs (AMD EPYC), summing to 11 min.", "r²SCAN+rVV10 single point, 10 runs (cell with vacuum): from 14 s (24 atoms, 9 k-points) to 2.4 min (96 atoms, 4 k-points) on 16 vCPUs, summing to 11 min.", "r²SCAN+rVV10 single point, 4 runs: from 21 s (12 atoms, 36 k-points) to 39 s (24 atoms, 4 k-points, cell with vacuum) on 4 vCPUs, summing to 2.1 min.", "r²SCAN+rVV10 single point with band energies, 3 runs (cell with vacuum): from 85 s (36 atoms, 9 k-points, bands at 20 k-points) to 6.3 min (96 atoms, 4 k-points, bands at 12 k-points) on 16 vCPUs (AMD EPYC), summing to 13 min.", "r²SCAN+rVV10 single point with band energies, 2 runs (12 atoms, bands at 1 k-point): 17 s (3×3×3 k-mesh) and 25 s (36 k-points) on 4 vCPUs (AMD EPYC).", "HSE06 single point (12 atoms, 36 k-points): 32 s on 16 vCPUs (Intel Xeon).", "HSE06 single point, 2 runs (cell with vacuum): 4.7 min (60 atoms, 1 k-point) and 13 min (24 atoms, 4 k-points) on 16 vCPUs (AMD EPYC).", "HSE06 single point (60 atoms, 2 k-points, cell with vacuum): 33 min on 32 vCPUs (Intel Xeon).", "Together these used 33 vCPU-hours.", "These runs were for 3 cuts of its faces together."]}}